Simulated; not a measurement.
{"formula": "K2MnGeBr6", "space_group": "R-3", "property": "refractive index and optical absorption", "method": {"name": "r²SCAN+U+rVV10 by independent particles, moved to HSE06's gap, without excitons, local fields, phonons or spin–orbit coupling", "program": "dft", "known_error": "We have no test on magnets, and in our tests on 54 other crystals with direct gaps over 1.2 eV, it missed the refractive index measured below the gap by 3% on average."}, "notes": ["In a magnet one shift for all transitions is crude, and those within an ion's own shell, which colour many such crystals, are missing.", "The onsets share the error of HSE06's gap. We have no test on such magnets, and in our tests on 44 magnetic insulators of 3d metals HSE06 missed the measured gap by 0.7 eV on average.", "The remaining notes are on the crystal's structure and ground state.", "In our tests on five chlorides and bromides, the gap in r²SCAN with a U was up to 1.5 eV too narrow.", "r²SCAN+U+rVV10 can choose the wrong magnetic order, or give one to a crystal that really has none."], "caution": "Some of these results are doubtful; see the notes after them.", "values": {"refractive_index_at_long_wavelengths": 2.05, "electronic_permittivity": 4.19, "refractive_index_at_589_nm": 2.16, "refractive_index_at_589_nm_by_polarisation": {"across c": 2.17, "along c": 2.14}, "birefringence_at_long_wavelengths": 0.029, "birefringence_at_589_nm": 0.03, "abbe_number": 12, "onset_of_direct_absorption_at_1_per_μm_eV": 3.41, "onset_above_band_gap_eV": 0.25, "onset_of_direct_absorption_at_10_per_μm_eV": 3.74, "direct_absorption_at_589_nm_per_μm": 0, "efficiency_of_an_ideal_solar_cell_0.5_μm_thick_by_direct_absorption_percent": 1.6}, "structure": {"cell": {"a": 7.621, "c": 18.052}, "sites": [["K", "6c", 0, 0, 0.2462], ["Mn", "3a", 0, 0, 0], ["Ge", "3b", 0, 0, 0.5], ["Br", "18f", 0.008, 0.4299, 0.7493]], "relaxed_in": "r²SCAN+U+rVV10 (U = 1.7 eV on Mn)", "starting_structure": "a calculated one from the Alexandria database"}, "ground_state": {"method": "r²SCAN+U+rVV10", "program": "dft", "energy_above_hull_meV_per_atom": 42, "magnetic_order": "antiferromagnetic"}, "notes_on_the_results": {"notes": ["Every transition is moved up by 0.50 eV, which makes the least direct gap 3.24 eV, as in HSE06. The band gap in HSE06 is 3.17 eV, and without phonons nothing is absorbed between the two.", "The transition across r²SCAN+U+rVV10's least direct gap is forbidden or nearly so: its Kane energy 2|p|²/m is under 0.01 eV. The first transition at that point whose mean Kane energy is 1 eV or more lies 0.54 eV higher.", "The polarisations' onsets lie close together: their spread, from where one reaches 1 per μm to where all do, is 0.04 eV.", "Up to 10 eV, the mean ε₂, smoothed by 0.1 eV, has peaks of 4.4 at 4.0 eV, 6.0 at 4.8 eV and 5.4 at 9.0 eV.", "Sunlight (AM1.5G) offers 1.2 mA/cm² above the band gap of 3.17 eV, of which a film 500 nm thick on a mirror, with no reflection at its front, absorbs 0.6 by direct transitions. With only the radiative loss of a perfect absorber with that gap, a film's efficiency would be 1.6%.", "The order of its spins splits polarisations that the given structure makes alike, so the spread of the onsets is unsure, and the birefringence may owe something to that order."]}, "run_times": {"this_property": ["HSE06 single point with band energies (20 atoms, 18 k-points, bands at 7 k-points, spin-polarised): 51 s on 32 vCPUs (Intel Xeon).", "PBEsol+U single point (20 atoms, 4 k-points, spin-polarised): 6 s on 4 vCPUs (Intel Xeon).", "HSE06 single point (20 atoms, 18 k-points, spin-polarised): 21 s on 32 vCPUs (Intel Xeon).", "r²SCAN+U+rVV10 single point with independent-particle optics (20 atoms, 64 k-points, 205 bands, k·p interpolation between the k-points, spin-polarised): 94 s on 16 vCPUs (AMD EPYC).", "r²SCAN+U+rVV10 single point with independent-particle optics (20 atoms, 64 k-points, 1 k-point for the optics, 55 empty bands, spin-polarised): 80 s on 16 vCPUs (Intel Xeon).", "Together these used 85 vCPU-minutes."]}}